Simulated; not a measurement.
{"property": "capture of carriers at a defect's level", "host": "monoclinic ZrO₂", "formula": "ZrO2", "space_group": "P2_1/c", "defect": "Se on a site of O", "symbol": "Se_O", "level": "(+4/+3)", "lies_on": "site 1 of O's 2 kinds (4 Zr at a mean 2.21 Å in the crystal)", "method": "Every value is calculated by DFT, and not measured, in our plane-wave PAW DFT code. Each is under its method's name: the screened hybrid HSE06; DD-r²SCAN, which is r²SCAN with a share of 1/ε∞ = 0.206 of unscreened exact exchange; the middle-range hybrid HISS; or plain r²SCAN, whose gap is too narrow. The cell has 144 sites, on r²SCAN's lattice, with one mean-value k-point and smooth cutoffs centred on 510 eV (HSE06 and HISS) and 540 eV (DD-r²SCAN and r²SCAN). Each charge's start came from a search of many sites, shapes and spins in r²SCAN and HSE06. HSE06 relaxed those starts. To find two states that a downhill path joins, one charge's structure is then given the other charge and relaxed. Each method relaxed both states at those spins, and followed each along the line through the minima, with closed shells kept unpolarised. Lower electronic states were searched for at both minima's structures, and not at the other points. The points take a looser SCF tolerance than the default, which moved a test's energy by under 0.2 meV. Where the carrier leaves its orbital on the defect, the difference of the two curves is extended as a straight line. Levels have Kumagai and Oba's correction (Phys. Rev. B 89, 195205), and count from that method's own band edges. The ions beyond the cell are added, as a second vibration that a point charge displaces, to the relaxation energies, Huang–Rhys factors, light, barriers and cross-sections. Cross-sections follow Alkauskas, Yan and Van de Walle (Phys. Rev. B 90, 075202), on each method's anharmonic curves. All take HSE06's electron–phonon coupling with the bands within 26 meV of the edge, uncorrected for the cell's charge, and a point charge's Sommerfeld factor at HSE06's harmonic mean mass. That analysis is by our own code. There is no spin–orbit coupling, dispersion term, vibrational entropy or narrowing of the gap by vibrations.", "lab_check": {"result": "This kind missed most of the marks that were set before it was compared with measurements. Only its levels passed. The figures are HSE06's, mostly for Si, Ge and GaN, and no gate oxide or silicon nitride was checked.", "levels": "Passed in HSE06 and DD-r²SCAN, and missed in the other two. 55 of 57 were found, and missed by 0.13 eV on average (10% of the gap), and by up to 0.67. DD-r²SCAN's missed by 0.13, HISS's by 0.18 and r²SCAN's by 0.28. Differences within a host missed by 0.14 eV, which is 90% of their mean size, though those over 0.2 eV had the right sign in 93% of pairs. The only three in oxides (Ga₂O₃ and ZnO) were all about 0.4 eV too shallow (34 to 71% of their depth). HSE06's gaps of GaN and AlN are 8% too narrow, and the other hybrids' 5 to 16% too wide. Oxides' gaps may be further off.", "relaxation_energies": "Missed. 20 were too large by 0.17 eV on average (53% of the measured mean), as an offset and not a factor, and the other hybrids' were larger still. In GaN about 0.07 eV of that comes from how the measured ones are defined. Changes within a host were good to 28%, and those over 0.1 eV had the right sign in 96% of pairs. Ten phonon energies were 37% too low, largely as they leave out the ions beyond the cell.", "light": "Missed. All 16 energies were too low, by 0.45 eV on average (17%; DD-r²SCAN's missed by 12% and HISS's by 11%) and by up to 1.3 in ZnO, though changes over 0.2 eV within a host all had the right sign. Ten widths in GaN were within 11% on average, but their order was unreliable.", "cross_sections": "Missed badly. 30 of 44 got a value. The 16 that release under three times their relaxation energy were off by a median factor of 10, and by up to 10⁵. The other 14 were off by a median factor of about 6,000, and by up to 10¹⁰ or more, nearly all too low, as were all 7 at attractive centres.", "barriers": "Missed. The cross-sections' own had a value for only 11, which missed by 0.02 eV on average, or as much as their size. Of the 16 classical barriers on the curves, 8 were under 0.1 eV, and the rest were 0.12 to 2.3 eV. So a high barrier or a small cross-section here doesn't show that the real capture is slow."}, "known_error": "A random sample, of 69 levels of 25 defects, was repeated in HSE06 in a cell about twice as large, at one k-point. In gaps over 2 eV the levels moved by 0.3% of the gap on average, the relaxation energies by 1.5% of their mean and the barriers by 5% of theirs. In narrower gaps those were 1.3%, 7% and 27%, the last mostly in a few cases. Cross-sections typically moved under twofold, but at worst by over 10⁵ (in Ge). By the later, fuller set of those repeats, about one in nine distances between the minima, and one in seven Huang–Rhys factors, moved by 10% or more. Searching 26 crossings in all coordinates changed their barriers by about 20% of their mean, and lowered 5 by over 0.1 eV. In a small cell, VASP's HSE06 repeated 172 sums of the two relaxation energies to 0.3% of their mean in the wider gaps, and to 0.5% in the narrower. In one more it ended in another electronic state, and was 55% higher. A barrier that rests on an extended curve is rough. Searching 47 defects again, with three times the random moves, found a state that was over 0.1 eV lower at 5 of their 154 stable charges (3%), all in oxides.", "definitions": "Q is the mass-weighted distance along the straight line from the higher charge's minimum (x = 0) to the lower's (x = 1). A charge's relaxation energy is its energy at the other's structure above its own minimum. Its phonon energy is from the cell's curvature along Q about that minimum, and its Huang–Rhys factor counts the phonons in its relaxation. A barrier on the curves is the least classical energy at which the two states meet, with the carrier at its band's edge. Tunnelling or a crossing off the line can make a real activation energy far lower, and a repulsive centre's field adds to it. Marcus's is (released − λ)²/4λ, for the mean relaxation energy λ, where the two are within twofold. A capture is inverted if it releases more than the final charge's relaxation energy. Light's energies are vertical ones, between the level and that band's edge. They're given where they lie in the gap and both charges keep the carrier on the defect, and don't show that it glows. A width is at half height, for a Gaussian. It takes one vibration along the line for all those in the cell, and so is narrower than they would give wherever soft and stiff ones both take part. A cross-section is for direct capture by many phonons alone, into one final structure, and is the coefficient over √(3kT/m), with the density-of-states mass. It leaves out capture through excited or hydrogen-like states, other vibrations, Auger capture and light, so a real one can be far larger. The carrier is taken to be in its band, though many oxides trap holes by themselves. A host's atom between the sites, with an empty site beside it, has sometimes just swung aside by about 1 Å, with its bonds whole. A small v is a vacancy.", "notes_with_values_in_HSE06_unless_they_name_another_method": ["In this host HSE06 traps a hole with no defect, about 0.18 eV from its band's edge. So a defect binds one only by as much as its level is deeper than that.", "Some of these results are doubtful; see the notes after them."], "band_gap_eV": {"HSE06": 5.29, "DD-r²SCAN": 6.01, "HISS": 6.14, "r²SCAN": 4.15}, "level_above_valence_band_eV": {"HSE06": 2.83, "DD-r²SCAN": 3.1, "HISS": 3.42, "r²SCAN": 1.9}, "distance_between_the_minima_u½Å": {"HSE06": 3.98, "DD-r²SCAN": 3.97, "HISS": 3.97, "r²SCAN": 4.01}, "longest_move_of_an_atom_Å": {"HSE06": 0.35, "DD-r²SCAN": 0.35, "HISS": 0.35, "r²SCAN": 0.35}, "part_of_each_relaxation_energy_from_ions_beyond_the_cell_eV": 0.27, "states": [{"charge": 4, "net_spin_μB": 0, "structure_in_HSE06": "One Zr lies between the sites, with 6 O at 1.99 to 2.28 Å and 1 Se at 2.64 Å. One Se lies between the sites, with 2 O at 1.73 to 1.77 Å and 3 Zr at 2.64 to 3.08 Å. A 7-fold site of Zr is empty, 1.55 Å from the Zr and 1.14 Å from the Se. A 4-fold site of O is empty, 3.41 Å from the Zr and 1.53 Å from the Se. The two empty sites are 2.27 Å apart. Those two atoms are 2.64 Å apart.", "relaxation_energy_eV": {"HSE06": 2.14, "DD-r²SCAN": 2.21, "HISS": 2.39, "r²SCAN": 1.91}, "phonon_energy_meV": {"HSE06": 42, "DD-r²SCAN": 43, "HISS": 44, "r²SCAN": 40}, "Huang_Rhys_factor": {"HSE06": 48.0, "DD-r²SCAN": 49.0, "HISS": 51.0, "r²SCAN": 44.0}}, {"charge": 3, "net_spin_μB": 1, "structure_in_HSE06": "One Zr lies between the sites, with 6 O at 1.99 to 2.28 Å and 1 Se at 2.68 Å. One Se lies between the sites, with 2 O at 1.76 to 2.25 Å and 5 Zr at 2.68 to 3.25 Å. A 7-fold site of Zr is empty, 1.48 Å from the Zr and 1.34 Å from the Se. A 4-fold site of O is empty, 3.35 Å from the Zr and 1.22 Å from the Se. The two empty sites are 2.27 Å apart. Those two atoms are 2.68 Å apart.", "relaxation_energy_eV": {"HSE06": 1.82, "DD-r²SCAN": 1.92, "HISS": 2.0, "r²SCAN": 1.74}, "phonon_energy_meV": {"HSE06": 28, "DD-r²SCAN": 29, "HISS": 29, "r²SCAN": 27}, "Huang_Rhys_factor": {"HSE06": 59.0, "DD-r²SCAN": 61.0, "HISS": 62.0, "r²SCAN": 58.0}}], "electron_capture": {"reaction": "Se_O(+4) + e⁻ → Se_O(+3)", "centre": "attractive", "energy_released_eV": {"HSE06": 2.46, "DD-r²SCAN": 2.91, "HISS": 2.71, "r²SCAN": 2.25}, "barrier_rests_on_an_extended_curve_in": "HSE06, DD-r²SCAN, HISS and r²SCAN", "barrier_on_the_curves_eV": {"HSE06": 0.06, "DD-r²SCAN": "0.2 to 0.3, by where the extension begins", "HISS": 0.07, "r²SCAN": 0.04}, "Marcus's_barrier_eV": {"HSE06": 0.03, "DD-r²SCAN": 0.09, "HISS": 0.03, "r²SCAN": 0.02}, "emitted_light_eV": {"HSE06": 0.64, "DD-r²SCAN": 0.99, "HISS": 0.71, "r²SCAN": 0.51}, "its_width_at_0_K_eV": {"DD-r²SCAN": 0.55}, "absorbed_light_that_frees_the_carrier_eV": {"HSE06": 4.61, "DD-r²SCAN": 5.12, "HISS": 5.1}, "doubts_on_the_cross_section": "A value over 1.4e-14 cm² passes what s-wave scattering allows at 300 K, so it only shows that the capture is very fast.", "direct_multiphonon_cross_section_at_300_K_cm²": {"HSE06": 5.6e-14, "HISS": 4.3e-14, "r²SCAN": 1.1e-13}, "its_range_among_the_hybrids_in_decades": 0.1, "in_HSE06": {"coupling_eV_per_u½Å": 0.012, "coupling_taken_at": "Se_O(+3)", "Sommerfeld_factor_at_300_K": 39.0, "coefficient_at_300_K_cm³_per_s": 3.8e-07, "cross_section_cm²": {"150 K": 8.3e-14, "450 K": 4.9e-14}, "its_activation_energy_near_300_K_eV": -0.01}}, "hole_capture": {"reaction": "Se_O(+3) + h⁺ → Se_O(+4)", "centre": "repulsive", "energy_released_eV": {"HSE06": 2.83, "DD-r²SCAN": 3.1, "HISS": 3.42, "r²SCAN": 1.9}, "barrier_on_the_curves_eV": {"HSE06": 0.08, "r²SCAN": 0.0}, "Marcus's_barrier_eV": {"HSE06": 0.09, "DD-r²SCAN": 0.13, "HISS": 0.17, "r²SCAN": 0.0}, "emitted_light_eV": {"HSE06": 0.68, "DD-r²SCAN": 0.89, "HISS": 1.04}, "its_width_at_0_K_eV": {"DD-r²SCAN": 0.6, "HISS": 0.63}, "absorbed_light_that_frees_the_carrier_eV": {"HSE06": 4.65, "DD-r²SCAN": 5.02, "HISS": 5.42, "r²SCAN": 3.64}, "doubts_on_the_cross_section": "With the coupling at Se_O(+4) instead, HSE06 gives 1.9e-22 cm², though that coupling may be another orbital's. A point charge overstates the repulsion of so heavy or weakly screened a carrier.", "direct_multiphonon_cross_section_at_300_K_cm²": {"HSE06": 8.1e-24, "DD-r²SCAN": 2.6e-24, "HISS": 1.4e-24}, "its_range_among_the_hybrids_in_decades": 0.8, "in_HSE06": {"coupling_eV_per_u½Å": 0.01, "coupling_taken_at": "Se_O(+3)", "Sommerfeld_factor_at_300_K": 4.4e-07, "coefficient_at_300_K_cm³_per_s": 5.2e-17, "cross_section_cm²": {"150 K": "under 1e-24", "450 K": 1.2e-22}, "its_activation_energy_near_300_K_eV": 0.18}}, "agreement_between_methods": {"the_level_lies": {"in the gap's upper half": "HSE06, DD-r²SCAN and HISS", "in the gap's lower half": "r²SCAN"}, "the_lower_barrier_on_the_curves_is": {"neither, within 0.05 eV or both too high": "HSE06 and r²SCAN", "the electron's": "HISS"}, "the_electron's_capture_is": {"inverted": "HSE06, DD-r²SCAN, HISS and r²SCAN"}, "the_hole's_capture_is": {"inverted": "HSE06, DD-r²SCAN and HISS", "not inverted": "r²SCAN"}, "range_of_λ_among_the_hybrids_as_percent_of_its_mean": 10}, "atoms_in_HSE06": {"orbital_that_takes_the_carrier": "By Löwdin's projections at x = 0.5 and one k-point, which can make like atoms differ, it has 44% on Se1 (mostly p), 22% on O2 (mostly p), 6% on Zr2 (mostly d) and 5% on Zr4 (mostly d), and 2% on the half of the atoms that is furthest from the defect.", "bonds_and_near_distances_that_change_most_Å_from_+4_to_+3": ["O2–Se1 1.766 → 2.245", "Zr2–Se1 3.407 → 3.029", "Zr6–Se1 3.656 → 3.896", "O2–Zr5 2.343 → 2.179", "O2–Zr6 2.280 → 2.117", "Zr3–Se1 3.497 → 3.342"], "columns": "atom | place at x = 0, in Å from the defect's middle | move to x = 1, in Å | moments at x = 0 and 1, in μB | Bader charges likewise", "nearest_atoms": ["Se1 | 0.27 0.31 -0.79 | 0.00 -0.33 -0.11 | 0.00 0.46 | 1.04 0.41", "Zr1 | -1.01 0.24 1.52 | 0.02 0.00 -0.06 | 0.00 0.01 | 2.59 2.60", "O1 | -0.85 1.12 -1.83 | 0.06 -0.15 -0.07 | 0.00 0.01 | -1.21 -1.20", "O2 | 1.44 1.63 -0.89 | 0.13 0.17 -0.07 | 0.00 0.26 | -1.24 -1.23", "O3 | -1.41 2.12 0.96 | 0.01 0.01 -0.03 | 0.00 0.00 | -1.30 -1.31", "O4 | -1.97 -0.59 -0.07 | -0.15 0.08 0.04 | 0.00 0.04 | -1.33 -1.32", "O5 | 0.53 -1.10 1.71 | 0.02 0.00 0.03 | 0.00 0.00 | -1.38 -1.38", "O6 | -2.19 -1.26 2.45 | 0.02 0.01 -0.01 | 0.00 0.00 | -1.37 -1.37", "O7 | -1.72 1.08 3.39 | 0.02 0.00 -0.03 | 0.00 0.00 | -1.37 -1.37", "O8 | 1.27 -3.25 -0.76 | 0.03 -0.03 0.01 | 0.00 0.01 | -1.41 -1.41", "O9 | 2.99 -0.61 -0.22 | 0.05 0.00 0.03 | 0.00 0.01 | -1.35 -1.35", "O10 | 0.82 1.51 2.02 | 0.01 0.00 -0.01 | 0.00 0.00 | -1.37 -1.38", "Zr2 | 0.20 -2.61 -2.54 | 0.00 0.02 0.03 | 0.00 0.05 | 2.71 2.68", "Zr3 | 2.16 -2.17 0.80 | 0.02 0.00 0.01 | 0.00 0.01 | 2.74 2.73", "Zr4 | 2.71 0.11 -2.16 | -0.03 0.06 0.03 | 0.00 0.04 | 2.67 2.67", "Zr5 | 0.30 2.84 -2.54 | 0.03 -0.06 0.07 | 0.00 0.01 | 2.75 2.75", "Zr6 | 2.05 3.13 0.72 | -0.03 -0.04 -0.06 | 0.00 0.02 | 2.75 2.75"]}, "curves_in_HSE06": {"columns": "x | Q in u½Å | the cell's energy in eV above its own minimum, of Se_O(+4) | of Se_O(+3). Brackets mark a point that the curve leaves out, as one charge's electrons are changing their state there or before it, and a dash one that wasn't obtained.", "points": ["-0.71 | -2.82 | 2.652 | –", "-0.56 | -2.21 | 1.444 | –", "-0.39 | -1.56 | 0.637 | –", "-0.23 | -0.93 | 0.204 | (2.050)", "0.00 | 0.00 | 0.000 | (1.553)", "0.25 | 0.99 | 0.172 | 0.889", "0.50 | 1.99 | 0.600 | 0.391", "0.75 | 2.98 | 1.188 | 0.095", "1.00 | 3.98 | 1.875 | 0.000", "1.30 | 5.17 | 2.770 | 0.128", "1.66 | 6.58 | 3.854 | 0.582", "2.03 | 8.09 | (4.946) | 1.386", "2.44 | 9.70 | – | 2.613"]}, "host_crystal": {"primitive_cell_Å": ["5.1534 0.0000 -0.0098", "0.0000 5.2249 0.0000", "-0.8617 0.0000 5.2606"], "supercell_matrix": [[-1, -2, -1], [1, -2, 1], [-2, 1, 1]], "nearest_image_Å": 12.5, "means_over_directions_in_r²SCAN": {"optical_permittivity": 4.86, "static_permittivity": 20.1, "mean_longitudinal_optical_phonon_meV": 87}, "masses_of_one_band_and_valley_in_HSE06": {"electron": {"density_of_states": 3.1, "harmonic_mean": 1.4}, "hole": {"density_of_states": 3.3, "harmonic_mean": 2.6}}}, "notes_on_the_results": {"notes_with_values_in_HSE06_unless_they_name_another_method": ["In Se_O(+4), Se has left its site.", "This Se_O(+3) lies 0.31 eV above the lowest that was found at that charge, which lies on site 2 of O's 2 kinds (3 Zr at a mean 2.09 Å in the crystal). The level between the two charges' lowest states, which needs a change of site, is at 2.52 eV from the valence band's edge.", "In Se_O(+3), Se has left its site.", "Se_O(+3) is never the lowest charge (a negative U), by at least 0.57 eV: +4 and +2 are equal at 1.95 eV from the valence band's edge, though their lowest states and its own aren't all on one kind of site.", "In HSE06, HISS and r²SCAN the curves leave out one or more points at or between the minima, from where the energy or slope breaks from their trend, so barriers beyond that are less sure."]}, "run_times": ["HSE06 relaxation and search for lower electronic states in our DFT code, 4 runs (144 atoms): 25 to 35 s each on one H100.", "HSE06 in our DFT code: both charges' relaxations, the points of both curves, and the searches for lower electronic states (144 atoms): 170 s on one H100.", "HSE06 relaxation of the perfect supercell, and band edges in the primitive cell, in our DFT code (144 atoms): 16 s on one H200.", "HSE06 electron–phonon couplings with the band edges in our DFT code (144 atoms): 132 s on one H100.", "DD-r²SCAN in our DFT code: both charges' relaxations, the points of both curves, and the searches for lower electronic states (144 atoms): 215 s on one H100.", "DD-r²SCAN relaxation of the perfect supercell, and band edges in the primitive cell, in our DFT code (144 atoms): 24 s on one H200.", "HISS in our DFT code: both charges' relaxations, the points of both curves, and the searches for lower electronic states (144 atoms): 276 s on one H100.", "HISS relaxation of the perfect supercell, and band edges in the primitive cell, in our DFT code (144 atoms): 33 s on one H200.", "r²SCAN in our DFT code: both charges' relaxations, the points of both curves, and the searches for lower electronic states (144 atoms): 778 s on 32 vCPUs (AMD EPYC 9755).", "r²SCAN relaxation of the perfect supercell, and band edges in the primitive cell, in our DFT code (144 atoms): 12 s on 32 vCPUs (AMD EPYC)."]}